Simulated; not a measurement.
{"formula": "Sc4Ni3Au", "space_group": "R-3m", "property": "Bader charges", "method": {"name": "r²SCAN, with Bader's analysis of the density", "program": "our DFT code", "known_error": "In our tests on over 100 crystals, our DFT code's and VASP's mean charges of an element differed by 0.01 e in the median, and by about 0.3 e at most, in perchlorates, where our DFT code's match a calculation with all the electrons."}, "notes": ["Sites are numbered by element in the order of the structure's list, and are given only where an element's atoms differ by 0.05 e or more.", "A Bader charge is not an oxidation state: in a salt it's usually smaller, and in an alloy it also counts how the atoms share the space.", "Our own script averages the atoms' charges, and gives any maximum of the density on a bond between two like atoms of a non-metal or metalloid to those atoms.", "Electrons between the atoms, as in an electride, count as an atom's unless the density has a maximum there.", "The values leave out spin–orbit coupling."], "structure": {"cell": {"a": 4.543, "c": 22.312}, "sites": [["Sc", "6c", 0, 0, 0.1198], ["Sc", "6c", 0, 0, 0.371], ["Ni", "3a", 0, 0, 0], ["Ni", "6c", 0, 0, 0.252], ["Au", "3b", 0, 0, 0.5]], "relaxed_in": "r²SCAN", "starting_structure": "a calculated one from the Alexandria database"}, "values": {"mean_charges_e": {"Sc": 1.53, "Ni": -1.42, "Au": -1.87}, "charges_of_unlike_sites_e": {"Sc1": 1.56, "Sc2": 1.5, "Ni1": -1.55, "Ni2": -1.35}, "mean_basin_volumes_Å3": {"Sc": 10.9, "Ni": 20.7, "Au": 27.3}}, "ground_state": {"method": "r²SCAN", "program": "our DFT code", "energy_above_hull_meV_per_atom": 25, "magnetic_order": "none"}, "run_times": {"this_property": ["Our DFT code, r²SCAN single point with Bader charges (8 atoms, 864 k-points): 23 s on 4 vCPUs (AMD EPYC)."]}}